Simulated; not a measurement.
{"formula": "Na2PtF6", "space_group": "P321", "property": "infrared spectrum", "method": {"name": "r²SCAN, from the harmonic vibrations at Γ and the Born charges", "program": "dft", "known_error": "In our tests of r²SCAN on 200 measured infrared and Raman lines of 41 crystals, half of the frequencies were within 1.6% and nine in ten within 7%, soft ones worst, but no intensity was compared with a measurement."}, "notes": ["By symmetry, the optical modes are 12A1, seen in Raman spectra alone; 14A2, seen in infrared spectra alone; and 26E, seen in both Raman and infrared spectra.", "Only a few kinds of bond are examined in naming a mode's motion, so it may also stretch others.", "The lines are at their harmonic, transverse frequencies. Stability away from Γ wasn't calculated. Intensities are areas, averaged over directions and for a mole of the formula as it's written. A relative one has the largest as 100, and is null where symmetry forbids the line. Brackets give the direction of the field that is absorbed. Only the main shares of the kinetic energy are given.", "The values leave out spin–orbit coupling.", "The remaining notes are on the crystal's structure and ground state.", "In our tests on compounds of Rh, Ir, Pd, Pt or Au with oxygen or a halogen, the gap in r²SCAN was typically 30 to 50% narrower than HSE06's, which may itself be too wide.", "With spin–orbit coupling a gap in r²SCAN is usually too narrow, so it needn't be nearer the real one than the gap without."], "values": {"infrared_active_lines": 40, "strongest_line_cm-1": 560, "its_intensity_km_per_mol": 644, "total_intensity_km_per_mol": 1380, "highest_polar_longitudinal_frequency_cm-1": 618, "lines": [{"frequency_cm-1": 37, "symmetry": "A2 (∥ c)", "relative_intensity": 0, "raman_active": false, "kinetic_energy": "Pt 52%, F 47%", "motion": "shifts PtF₆ groups"}, {"frequency_cm-1": 41, "symmetry": "A1", "relative_intensity": null, "raman_active": true, "kinetic_energy": "Pt 54%, F 46%", "motion": "shifts PtF₆ groups"}, {"frequency_cm-1": 57, "symmetry": "E (⊥ c)", "relative_intensity": 0, "raman_active": true, "kinetic_energy": "Pt 49%, F 43%", "motion": "shifts PtF₆ groups"}, {"frequency_cm-1": 58, "symmetry": "E (⊥ c)", "relative_intensity": 0, "raman_active": true, "kinetic_energy": "F 52%, Pt 44%", "motion": "shifts PtF₆ groups"}, {"frequency_cm-1": 75, "symmetry": "A2 (∥ c)", "relative_intensity": 4, "raman_active": false, "kinetic_energy": "F 67%, Na 30%", "motion": "turns PtF₆ groups"}, {"frequency_cm-1": 88, "symmetry": "E (⊥ c)", "relative_intensity": 0, "raman_active": true, "kinetic_energy": "F 69%, Pt 22%", "motion": "turns PtF₆ groups"}, {"frequency_cm-1": 91, "symmetry": "E (⊥ c)", "relative_intensity": 2, "raman_active": true, "kinetic_energy": "F 76%, Na 16%", "motion": "turns PtF₆ groups"}, {"frequency_cm-1": 111, "symmetry": "A2 (∥ c)", "relative_intensity": 0, "raman_active": false, "kinetic_energy": "F 61%, Na 29%", "motion": "turns PtF₆ groups"}, {"frequency_cm-1": 113, "symmetry": "E (⊥ c)", "relative_intensity": 0, "raman_active": true, "kinetic_energy": "F 89%", "motion": "turns PtF₆ groups"}, {"frequency_cm-1": 116, "symmetry": "A1", "relative_intensity": null, "raman_active": true, "kinetic_energy": "F 60%, Na 32%"}, {"frequency_cm-1": 159, "symmetry": "A2 (∥ c)", "relative_intensity": 0, "raman_active": false, "kinetic_energy": "Na 75%, F 22%"}, {"frequency_cm-1": 163, "symmetry": "E (⊥ c)", "relative_intensity": 0, "raman_active": true, "kinetic_energy": "Na 71%, F 27%"}, {"frequency_cm-1": 171, "symmetry": "E (⊥ c)", "relative_intensity": 0, "raman_active": true, "kinetic_energy": "Na 73%, F 24%"}, {"frequency_cm-1": 176, "symmetry": "E (⊥ c)", "relative_intensity": 4, "raman_active": true, "kinetic_energy": "Na 52%, F 44%"}, {"frequency_cm-1": 176, "symmetry": "A1", "relative_intensity": null, "raman_active": true, "kinetic_energy": "Na 48%, F 45%"}, {"frequency_cm-1": 180, "symmetry": "A2 (∥ c)", "relative_intensity": 0, "raman_active": false, "kinetic_energy": "F 73%, Na 27%", "motion": "bends PtF₆ groups"}, {"frequency_cm-1": 182, "symmetry": "E (⊥ c)", "relative_intensity": 0, "raman_active": true, "kinetic_energy": "Na 68%, F 29%"}, {"frequency_cm-1": 184, "symmetry": "E (⊥ c)", "relative_intensity": 11, "raman_active": true, "kinetic_energy": "Na 69%, F 27%"}, {"frequency_cm-1": 188, "symmetry": "A1", "relative_intensity": null, "raman_active": true, "kinetic_energy": "F 84%, Na 15%", "motion": "bends PtF₆ groups"}, {"frequency_cm-1": 202, "symmetry": "A1", "relative_intensity": null, "raman_active": true, "kinetic_energy": "F 84%, Na 16%", "motion": "bends PtF₆ groups"}, {"frequency_cm-1": 202, "symmetry": "E (⊥ c)", "relative_intensity": 6, "raman_active": true, "kinetic_energy": "Na 49%, F 49%"}, {"frequency_cm-1": 208, "symmetry": "A2 (∥ c)", "relative_intensity": 5, "raman_active": false, "kinetic_energy": "Na 66%, F 26%"}, {"frequency_cm-1": 213, "symmetry": "E (⊥ c)", "relative_intensity": 3, "raman_active": true, "kinetic_energy": "F 64%, Na 30%", "motion": "bends PtF₆ groups"}, {"frequency_cm-1": 218, "symmetry": "E (⊥ c)", "relative_intensity": 1, "raman_active": true, "kinetic_energy": "F 68%, Na 25%", "motion": "bends PtF₆ groups"}, {"frequency_cm-1": 223, "symmetry": "A2 (∥ c)", "relative_intensity": 0, "raman_active": false, "kinetic_energy": "Na 50%, F 37%"}, {"frequency_cm-1": 231, "symmetry": "E (⊥ c)", "relative_intensity": 0, "raman_active": true, "kinetic_energy": "F 65%, Na 29%", "motion": "bends PtF₆ groups"}, {"frequency_cm-1": 241, "symmetry": "A2 (∥ c)", "relative_intensity": 0, "raman_active": false, "kinetic_energy": "F 47%, Na 45%"}, {"frequency_cm-1": 241, "symmetry": "A1", "relative_intensity": null, "raman_active": true, "kinetic_energy": "Na 64%, F 35%"}, {"frequency_cm-1": 260, "symmetry": "A2 (∥ c)", "relative_intensity": 0, "raman_active": false, "kinetic_energy": "F 82%", "motion": "bends PtF₆ groups"}, {"frequency_cm-1": 269, "symmetry": "E (⊥ c)", "relative_intensity": 0, "raman_active": true, "kinetic_energy": "F 88%", "motion": "bends PtF₆ groups"}, {"frequency_cm-1": 272, "symmetry": "E (⊥ c)", "relative_intensity": 2, "raman_active": true, "kinetic_energy": "F 87%", "motion": "bends PtF₆ groups"}, {"frequency_cm-1": 273, "symmetry": "A1", "relative_intensity": null, "raman_active": true, "kinetic_energy": "F 86%", "motion": "bends PtF₆ groups"}, {"frequency_cm-1": 278, "symmetry": "A2 (∥ c)", "relative_intensity": 7, "raman_active": false, "kinetic_energy": "F 72%, Na 23%", "motion": "bends PtF₆ groups"}, {"frequency_cm-1": 282, "symmetry": "E (⊥ c)", "relative_intensity": 0, "raman_active": true, "kinetic_energy": "F 81%, Na 18%", "motion": "bends PtF₆ groups"}, {"frequency_cm-1": 296, "symmetry": "A1", "relative_intensity": null, "raman_active": true, "kinetic_energy": "F 98%", "motion": "bends PtF₆ groups"}, {"frequency_cm-1": 302, "symmetry": "E (⊥ c)", "relative_intensity": 4, "raman_active": true, "kinetic_energy": "F 83%", "motion": "bends PtF₆ groups"}, {"frequency_cm-1": 305, "symmetry": "A2 (∥ c)", "relative_intensity": 0, "raman_active": false, "kinetic_energy": "F 71%, Na 29%", "motion": "bends PtF₆ groups"}, {"frequency_cm-1": 306, "symmetry": "A1", "relative_intensity": null, "raman_active": true, "kinetic_energy": "F 80%, Na 20%", "motion": "bends PtF₆ groups"}, {"frequency_cm-1": 306, "symmetry": "E (⊥ c)", "relative_intensity": 6, "raman_active": true, "kinetic_energy": "F 84%", "motion": "bends PtF₆ groups"}, {"frequency_cm-1": 323, "symmetry": "E (⊥ c)", "relative_intensity": 5, "raman_active": true, "kinetic_energy": "F 74%, Na 18%", "motion": "bends PtF₆ groups"}, {"frequency_cm-1": 558, "symmetry": "A1", "relative_intensity": null, "raman_active": true, "kinetic_energy": "F 82%, Pt 18%", "motion": "stretches Pt–F antisymmetrically"}, {"frequency_cm-1": 560, "symmetry": "E (⊥ c)", "relative_intensity": 100, "raman_active": true, "kinetic_energy": "F 81%, Pt 19%", "motion": "stretches Pt–F antisymmetrically"}, {"frequency_cm-1": 562, "symmetry": "A2 (∥ c)", "relative_intensity": 46, "raman_active": false, "kinetic_energy": "F 82%, Pt 18%", "motion": "stretches Pt–F antisymmetrically"}, {"frequency_cm-1": 571, "symmetry": "E (⊥ c)", "relative_intensity": 0, "raman_active": true, "kinetic_energy": "F 98%", "motion": "stretches Pt–F antisymmetrically"}, {"frequency_cm-1": 572, "symmetry": "E (⊥ c)", "relative_intensity": 0, "raman_active": true, "kinetic_energy": "F 99%", "motion": "stretches Pt–F antisymmetrically"}, {"frequency_cm-1": 573, "symmetry": "A2 (∥ c)", "relative_intensity": 1, "raman_active": false, "kinetic_energy": "F 82%, Pt 18%", "motion": "stretches Pt–F antisymmetrically"}, {"frequency_cm-1": 582, "symmetry": "E (⊥ c)", "relative_intensity": 0, "raman_active": true, "kinetic_energy": "F 96%", "motion": "stretches Pt–F antisymmetrically"}, {"frequency_cm-1": 591, "symmetry": "A1", "relative_intensity": null, "raman_active": true, "kinetic_energy": "F 100%", "motion": "stretches Pt–F symmetrically"}, {"frequency_cm-1": 592, "symmetry": "E (⊥ c)", "relative_intensity": 0, "raman_active": true, "kinetic_energy": "F 87%", "motion": "stretches Pt–F antisymmetrically"}, {"frequency_cm-1": 593, "symmetry": "A2 (∥ c)", "relative_intensity": 0, "raman_active": false, "kinetic_energy": "F 99%", "motion": "stretches Pt–F symmetrically"}, {"frequency_cm-1": 597, "symmetry": "E (⊥ c)", "relative_intensity": 2, "raman_active": true, "kinetic_energy": "F 82%, Pt 18%", "motion": "stretches Pt–F antisymmetrically"}, {"frequency_cm-1": 603, "symmetry": "A1", "relative_intensity": null, "raman_active": true, "kinetic_energy": "F 99%", "motion": "stretches Pt–F symmetrically"}]}, "structure": {"cell": {"a": 9.301, "c": 5.11}, "sites": [["Na", "3e", 0.3676, 0, 0], ["Na", "3f", 0.7014, 0, 0.5], ["Pt", "1a", 0, 0, 0], ["Pt", "2d", "1/3", "2/3", 0.4967], ["F", "6g", 0.095, 0.2016, 0.2086], ["F", "6g", 0.1348, 0.5849, 0.2821], ["F", "6g", 0.2208, 0.4671, 0.7107]], "relaxed_in": "r²SCAN", "starting_structure": "a calculated one from the Materials Project"}, "ground_state": {"method": "r²SCAN", "program": "dft", "energy_above_hull_meV_per_atom": 0, "magnetic_order": "none"}, "notes_on_the_results": {"notes": ["The Born charges, as means over directions and each element's atoms, are 1.12 for Na, 2.84 for Pt and −0.85 for F. A line's dipole needn't follow from the mean Born charges, since their principal values run from −1.63 to −0.42 for F."]}, "run_times": {"this_property": ["r²SCAN DFPT Γ-point phonons, permittivity and Born charges with their ground state (27 atoms, 36 k-points, further k-points of its own for the field's response): 2.9 min on 16 vCPUs (Intel Xeon)."]}}